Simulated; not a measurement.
{"formula": "YOF", "space_group": "R-3m", "property": "a dopant's or impurity's charge states, levels and formation energy", "of": {"defect": "N on O's site"}, "series": ["Guests on O's site in YOF (R-3m)", "N on O's site in different crystals"], "results": {"r²SCAN": {"method": {"name": "r²SCAN supercell at one k-point, searched from several starting structures in PBEsol, corrected for its size, and set against HSE06's band edges, with the energies of the states that are stable or nearly so from a larger supercell of 132 atoms", "program": "VASP 6.6.1 for the supercells and the alignment of the band edges, and our DFT code for the host's permittivities, gap in HSE06 and competing phases, with our own scripts for the search, the relaxations and the size correction", "known_error": "As it's run here, 23 levels of single acceptors were 0.20 eV from measured ones on average, or 48% of their mean depth, and mostly too deep. It gave no value for 1 more, which may be the harder ones. The tests of the method as it's run here weren't blind: the calculation, and our rules for which values count, were refined after results on those cases had been seen, though nothing was fitted to them. With earlier builds and no larger supercell, a blind test missed our pass mark on 15 acceptors, whose depths were 0.20 eV from measured ones on average (75% of the mean depth), and mostly too large. Formation energies were checked only for 8 interstitial 3d metals in Si, and were 0.43 eV (16%) from measured ones on average, and mostly too low.", "formation_energies": "They are VASP's, all raised by 0.01 eV, which is our DFT code's difference from it on single points at a charge of −1, each with its own elements. That is because VASP's PAW files here are lighter. At a charge of +5 the shifted energy still lies about 0.28 eV above our DFT code's."}, "values": {"host_band_gap_in_HSE06_eV": 6.64, "stable_charges": null, "transition_levels": [{"charges": "+5/+4", "above_valence_band_eV": 0.17, "below_conduction_band_eV": 6.47}, {"charges": "+4/+2", "above_valence_band_eV": 1.5, "below_conduction_band_eV": 5.14}, {"charges": "+2/+1", "above_valence_band_eV": null, "below_conduction_band_eV": null}, {"charges": "+1/0", "above_valence_band_eV": null, "below_conduction_band_eV": null}, {"charges": "0/-1", "above_valence_band_eV": 2.5, "below_conduction_band_eV": 4.13}], "formation_energy_with_fermi_level_at_valence_band_top_eV": {"+5": -5.19, "+4": -5.02, "+3": -3.48, "+2": -2.02, "+1": null, "0": 2.28, "-1": 4.78}, "formation_energy_with_fermi_level_in_mid_gap_eV": 1.46, "growth_for_these_energies": {"favours_the_defect": "most", "chemical_potentials_from_elements_at_0_K_eV": {"N": -1.03, "O": -4.68}, "in_equilibrium_with": ["N₂ gas at 1000 K and 1 bar", "solid YN from the Materials Project", "solid Y₃O₂F₅ (structure by analogy)"]}, "unpaired_electrons": {"+5": 0, "+4": 1, "+2": 1, "+1": 0, "0": 1, "-1": 0}, "capture_of_a_carrier": {"charge_before": 0, "captures": "electron", "zero_phonon_line_eV": 4.14, "mean_phonon_energy_meV": 49, "huang_rhys_factor": 25.0, "classical_barrier_to_nonradiative_capture_eV": 1.72, "emission_peak_if_radiative_eV": 2.91, "emission_width_at_300_K_eV": 0.67}}, "bader_charges": {"method": "Bader's partition of r²SCAN's density in our DFT code, on VASP's structures and spins, in units of e. They are usually much smaller than formal charges.", "by_the_cell's_charge": {"+5": {"guest": 0.47, "atom_that_it_replaces": -1.44, "nearest_neighbours": [{"element": "O", "count": 2, "mean_charge": -0.67, "in_the_perfect_crystal": -1.44}]}, "+4": {"guest": 0.03, "atom_that_it_replaces": -1.44, "nearest_neighbours": [{"element": "O", "count": 2, "mean_charge": -0.79, "in_the_perfect_crystal": -1.44}]}, "+2": {"guest": -0.66, "atom_that_it_replaces": -1.44, "nearest_neighbours": [{"element": "O", "count": 1, "mean_charge": -0.84, "in_the_perfect_crystal": -1.44}]}, "0": {"guest": -1.39, "atom_that_it_replaces": -1.44, "nearest_neighbours": [{"element": "Y", "count": 4, "mean_charge": 2.26, "in_the_perfect_crystal": 2.29}, {"element": "O", "count": 1, "mean_charge": -1.41, "in_the_perfect_crystal": -1.44}, {"element": "F", "count": 3, "mean_charge": -0.85, "in_the_perfect_crystal": -0.85}]}, "−1": {"guest": -1.85, "atom_that_it_replaces": -1.44, "nearest_neighbours": [{"element": "Y", "count": 4, "mean_charge": 2.22, "in_the_perfect_crystal": 2.29}]}}}, "second_code": {"method": "Our DFT code repeated the stable states in r²SCAN as single points on VASP's structures and spins, with its own PAW files and its own energies of the elements. It then searched each for a lower electronic state, with the spin free and the atoms held. The structures, the band edges, any change in a larger supercell and any hydrogen-like estimate are taken from the first calculation, so those aren't checked.", "levels_above_valence_band": {"(+5/+4)": {"VASP_eV": 0.17, "dft_eV": 0.26, "difference_as_percent_of_the_gap": 1.4}, "(+4/+2)": {"VASP_eV": 1.5, "dft_eV": 1.56, "difference_as_percent_of_the_gap": 0.9}, "(0/−1)": {"VASP_eV": 2.5, "dft_eV": 2.49, "difference_as_percent_of_the_gap": -0.2}}, "formation_energy_from_the_elements_in_mid_gap": {"VASP_eV": 5.1, "dft_eV": 5.12, "difference_as_percent": 0.3}, "search_by_charge": {"+5": "It found no state more than 0.05 eV lower.", "+4": "It found no state more than 0.05 eV lower.", "+2": "It found no state more than 0.05 eV lower.", "0": "It found no state more than 0.05 eV lower.", "−1": "It found no state more than 0.05 eV lower."}}, "g0w0": {"method": "Our DFT code ran G₀W₀ from r²SCAN, without spin–orbit coupling, on the host's own cell, with a k-mesh of 8×8×4, and on the defect's closed shells, with the supercell's 66 sites and one k-point. A closed shell's quasiparticle gives the level with the atoms held, and our own code corrects that for the cell's size, taking its charge as a point. VASP's energy of the relaxation that follows is added where an electron leaves, and subtracted where one arrives. A level that takes several electrons at once is the mean of its steps. These levels weren't converged in the cell's size or checked against measurements, and a d or f level can depend strongly on the functional from which G₀W₀ starts.", "host's_gap_eV": 7.62, "levels": {"(+5/+4)": {"r²SCAN's_level_as_percent_of_HSE06's_gap": 3, "G₀W₀'s_level_above_its_valence_band_eV": 0.36, "as_percent_of_its_gap": 5, "steps": [{"from_charge": 5, "to_charge": 4, "G₀W₀'s_level_with_the_atoms_held_eV": 2.29, "doubt": "Relaxed from its copy nearest the initial structure, the final state lies 0.35 eV lower in this supercell, so the relaxation energy is unsure by at least that difference.", "change_in_a_larger_supercell_eV": -0.11}]}, "(0/−1)": {"r²SCAN's_level_as_percent_of_HSE06's_gap": 38, "G₀W₀'s_level_above_its_valence_band_eV": 2.97, "as_percent_of_its_gap": 39, "steps": [{"from_charge": -1, "to_charge": 0, "G₀W₀'s_level_with_the_atoms_held_eV": 1.78, "r²SCAN's_relaxation_energy_eV": 1.2}]}}}}, "HSE06": {"method": {"name": "HSE06 supercell at one k-point, with the atoms relaxed from where r²SCAN left them after a search in PBEsol, and corrected for its size, with r²SCAN's changes of energy in a larger supercell of 132 atoms", "program": "Our DFT code, after the semilocal runs in VASP 6.6.1, with our own scripts for the search, the relaxations and the size correction", "known_error": "As it's run here, 22 levels of single acceptors were 0.12 eV from measured ones on average, or 29% of their mean depth. It gave no value for 2 more, which may be the harder ones. The tests of the method as it's run here weren't blind: the calculation, and our rules for which values count, were refined after results on those cases had been seen, though nothing was fitted to them."}, "values": {"host_band_gap_eV": 6.64, "stable_charges": null, "transition_levels": [{"charges": "+5/+4", "above_valence_band_eV": 0.27, "below_conduction_band_eV": 6.37}, {"charges": "+4/+2", "above_valence_band_eV": 1.77, "below_conduction_band_eV": 4.87}, {"charges": "+2/0", "above_valence_band_eV": null, "below_conduction_band_eV": null}, {"charges": "0/-1", "above_valence_band_eV": 2.5, "below_conduction_band_eV": 4.14}], "capture_of_a_carrier": {"charge_before": 0, "captures": "electron", "zero_phonon_line_eV": 4.14, "relaxation_energy_eV": 1.4, "mean_phonon_energy_meV": 49, "huang_rhys_factor": 28.6, "classical_barrier_to_nonradiative_capture_eV": 1.34, "emission_peak_if_radiative_eV": 2.74, "emission_width_at_300_K_eV": 0.72}}}, "DD-RSH-CAM": {"method": {"name": "DD-RSH-CAM supercell at one k-point, with the atoms relaxed from where r²SCAN left them after a search in PBEsol, and corrected for its size, with r²SCAN's changes of energy in a larger supercell of 132 atoms", "program": "Our DFT code, after the semilocal runs in VASP 6.6.1, with our own scripts for the search, the relaxations and the size correction", "known_error": "As it's run here, 20 levels of single acceptors were 0.53 eV from measured ones on average, or 122% of their mean depth, and mostly too deep. We count that as a miss. It gave no value for 4 more, which may be the harder ones. The tests of the method as it's run here weren't blind: the calculation, and our rules for which values count, were refined after results on those cases had been seen, though nothing was fitted to them."}, "values": {"host_band_gap_eV": 8.52, "stable_charges": null, "transition_levels": [{"charges": "+5/+4", "below_conduction_band_eV": 7.2}, {"charges": "+4/+2", "above_valence_band_eV": 3.09, "below_conduction_band_eV": 5.44}, {"charges": "+2/0", "above_valence_band_eV": null, "below_conduction_band_eV": null}, {"charges": "0/-1", "above_valence_band_eV": 3.9, "below_conduction_band_eV": 4.63}], "capture_of_a_carrier": {"charge_before": 0, "captures": "electron", "zero_phonon_line_eV": 4.63, "relaxation_energy_eV": 1.38, "mean_phonon_energy_meV": 50, "huang_rhys_factor": 27.7, "classical_barrier_to_nonradiative_capture_eV": 1.91, "emission_peak_if_radiative_eV": 3.25, "emission_width_at_300_K_eV": 0.71}}}}, "formation_energy_from_the_elements_in_mid_gap": {"about": "The guest comes from its element at 0 K, and any atom that it replaces returns to its own, so no compound limits their chemical potentials. The Fermi level is in the middle of HSE06's gap, and each method has its own lowest charge there. The elements have r²SCAN's structures and magnetic orders in each method, but for weak moments and moves worth under 0.05 eV, and any change that r²SCAN found in a larger supercell is added in each. Unless it's noted otherwise, the r²SCAN and rev-vdW-DF2 values are VASP's, shifted by our DFT code's difference from it on single points in r²SCAN. The HSE06 value comes from the same code and supercells as its levels, with no dispersion forces. The rev-vdW-DF2 value comes from single points in VASP on r²SCAN's structures and spins, at each charge within 0.5 eV of the lowest in r²SCAN. HSE06's and rev-vdW-DF2's formation energies haven't been checked against measurements.", "r²SCAN": {"program": "VASP, shifted towards our DFT code", "charge": -1, "energy_eV": 5.12}, "HSE06": {"no_value": "It isn't settled in this method."}, "rev-vdW-DF2": {"program": "VASP, shifted towards our DFT code", "charge": -1, "energy_eV": 4.93}, "agreement": {"on_the_sign": "they agree", "spread_eV": 0.19, "spread_as_percent_of_the_mean_size": 4}}, "explaining_quantities": {"about": "These are for the first supercell, and the charges that came out stable, except those whose energy is only an estimate. Each functional relaxes from the last one's structure, and stops once it's predicted to gain under 8 meV more (16 in r²SCAN, after its first step), so distances may be a few hundredths of an Å off its own minimum, or still the last one's. One k-point can split bonds that should be equal, by as much as 6% for a soft centre in a narrow gap, and so a splitting of that size doesn't show a real distortion. A guest's move off its site may be false too. Orbitals are Kohn–Sham ones at the supercell's one k-point, which misses the band edges, and count from that functional's own valence-band top with no correction for the cell's charge, so they aren't transition levels. The nearest atoms needn't all be bonded.", "host_band_edges_on_r²SCAN's_structure_with_the_mean_potentials_aligned": {"r²SCAN": {"valence_band_top_eV": 0.0, "conduction_band_bottom_eV": 5.5}, "HSE06": {"valence_band_top_eV": -0.74, "conduction_band_bottom_eV": 5.89}}, "host_static_permittivity_in_r²SCAN_principal_values": [11.8, 12.6, 12.6], "r²SCAN": {"moments_and_shares": "within VASP's atomic spheres", "nearest_atoms_of_the_replaced_atom_Å": {"Y": [2.26, 2.26, 2.26, 2.27], "F": [2.72, 2.72, 2.72], "O": [2.78, 2.78, 2.78]}, "by_charge": {"+5": {"is_settled": false, "nearest_atoms_Å": {"O": [1.28, 2.65, 2.98], "Y": [2.28, 2.74, 3.19], "F": [2.67, 2.76, 3.09]}, "guest_off_its_site_Å": 1.42, "largest_move_of_a_host_atom_Å": 2.13, "the_cell's_moment_μB": 0, "highest_filled_orbital": {"eV": -0.11, "percent_on_the_guest": 0}, "lowest_empty_orbital": {"eV": 1.32, "percent_on_the_guest": 46}}, "+4": {"is_settled": false, "nearest_atoms_Å": {"O": [1.37, 2.84], "Y": [2.41, 2.42, 2.67, 2.88], "F": [2.66, 2.88, 2.89]}, "guest_off_its_site_Å": 2.48, "largest_move_of_a_host_atom_Å": 2.32, "the_cell's_moment_μB": 1, "moment_on_the_guest_μB": 0.42, "highest_filled_orbital": {"eV": 0.76, "percent_on_the_guest": 36}, "lowest_empty_orbital": {"eV": 2.6, "percent_on_the_guest": 41}}, "+2": {"is_settled": false, "nearest_atoms_Å": {"O": [1.4, 2.82, 2.83], "Y": [2.31, 2.33, 2.62, 2.62], "F": [2.76, 2.76, 2.88]}, "guest_off_its_site_Å": 0.49, "largest_move_of_a_host_atom_Å": 0.9, "the_cell's_moment_μB": 1, "moment_on_the_guest_μB": 0.47, "highest_filled_orbital": {"eV": 0.83, "percent_on_the_guest": 43}, "lowest_empty_orbital": {"eV": 2.66, "percent_on_the_guest": 48}}, "0": {"is_settled": false, "no_atom_moved_in_this_functional": true, "nearest_atoms_Å": {"Y": [2.28, 2.31, 2.31, 2.33], "O": [2.69, 2.84, 2.85], "F": [2.71, 2.77, 2.77]}, "guest_off_its_site_Å": 0.04, "largest_move_of_a_host_atom_Å": 0.08, "the_cell's_moment_μB": 1, "moment_on_the_guest_μB": 0.53, "highest_filled_orbital": {"eV": 0.72, "percent_on_the_guest": 49}, "lowest_empty_orbital": {"eV": 2.21, "percent_on_the_guest": 49}}, "-1": {"is_settled": false, "no_atom_moved_in_this_functional": true, "nearest_atoms_Å": {"Y": [2.21, 2.21, 2.21, 2.21], "F": [2.79, 2.81, 2.81], "O": [2.83, 2.85, 2.85]}, "guest_off_its_site_Å": 0.0, "largest_move_of_a_host_atom_Å": 0.1, "the_cell's_moment_μB": 0, "highest_filled_orbital": {"eV": 1.25, "percent_on_the_guest": 50}, "lowest_empty_orbital": {"eV": 5.61, "percent_on_the_guest": 1}}}}, "HSE06": {"moments_and_shares": "Hirshfeld's and Voronoi's, in our DFT code", "nearest_atoms_of_the_replaced_atom_Å": {"Y": [2.26, 2.26, 2.26, 2.26], "F": [2.72, 2.72, 2.72], "O": [2.78, 2.78, 2.78]}, "by_charge": {"+5": {"is_settled": false, "nearest_atoms_Å": {"O": [1.24, 2.69, 2.99], "Y": [2.29, 2.74, 3.23], "F": [2.68, 2.74, 3.08]}, "guest_off_its_site_Å": 1.38, "largest_move_of_a_host_atom_Å": 2.13, "the_cell's_moment_μB": 0, "highest_filled_orbital": {"eV": -0.13, "percent_on_the_guest": 0}, "lowest_empty_orbital": {"eV": 3.08, "percent_on_the_guest": 47}}, "+4": {"is_settled": false, "nearest_atoms_Å": {"O": [1.36, 2.84], "Y": [2.42, 2.43, 2.67, 2.89], "F": [2.65, 2.87, 2.89]}, "guest_off_its_site_Å": 2.48, "largest_move_of_a_host_atom_Å": 2.32, "the_cell's_moment_μB": 1, "moment_on_the_guest_μB": 0.49, "highest_filled_orbital": {"eV": 0.92, "percent_on_the_guest": 40}, "lowest_empty_orbital": {"eV": 4.09, "percent_on_the_guest": 47}}, "+2": {"is_settled": false, "nearest_atoms_Å": {"O": [1.39, 2.82, 2.83], "Y": [2.3, 2.32, 2.63, 2.64], "F": [2.76, 2.76, 2.88]}, "guest_off_its_site_Å": 0.49, "largest_move_of_a_host_atom_Å": 0.9, "the_cell's_moment_μB": 1, "moment_on_the_guest_μB": 0.59, "highest_filled_orbital": {"eV": 1.0, "percent_on_the_guest": 53}, "lowest_empty_orbital": {"eV": 4.09, "percent_on_the_guest": 56}}, "0": {"is_settled": false, "nearest_atoms_Å": {"Y": [2.3, 2.32, 2.32, 2.33], "F": [2.68, 2.76, 2.76], "O": [2.71, 2.84, 2.84]}, "guest_off_its_site_Å": 0.04, "largest_move_of_a_host_atom_Å": 0.08, "the_cell's_moment_μB": 1, "moment_on_the_guest_μB": 0.73, "highest_filled_orbital": {"eV": 0.94, "percent_on_the_guest": 66}, "lowest_empty_orbital": {"eV": 3.54, "percent_on_the_guest": 66}}, "-1": {"is_settled": false, "no_atom_moved_in_this_functional": true, "nearest_atoms_Å": {"Y": [2.2, 2.21, 2.21, 2.21], "F": [2.79, 2.81, 2.81], "O": [2.83, 2.84, 2.84]}, "guest_off_its_site_Å": 0.0, "largest_move_of_a_host_atom_Å": 0.1, "the_cell's_moment_μB": 0, "highest_filled_orbital": {"eV": 1.43, "percent_on_the_guest": 68}, "lowest_empty_orbital": {"eV": 6.73, "percent_on_the_guest": 2}}}}, "DD-RSH-CAM": {"moments_and_shares": "Hirshfeld's and Voronoi's, in our DFT code", "nearest_atoms_of_the_replaced_atom_Å": {"Y": [2.26, 2.26, 2.26, 2.26], "F": [2.72, 2.72, 2.72], "O": [2.77, 2.77, 2.77]}, "by_charge": {"+5": {"is_settled": false, "nearest_atoms_Å": {"O": [1.22, 2.71, 3.0], "Y": [2.3, 2.72, 3.25], "F": [2.69, 2.74, 3.08]}, "guest_off_its_site_Å": 1.37, "largest_move_of_a_host_atom_Å": 2.12, "the_cell's_moment_μB": 0, "highest_filled_orbital": {"eV": -0.15, "percent_on_the_guest": 0}, "lowest_empty_orbital": {"eV": 5.39, "percent_on_the_guest": 48}}, "+4": {"is_settled": false, "nearest_atoms_Å": {"O": [2.86], "Y": [2.43, 2.44, 2.65, 2.89], "F": [2.65, 2.86, 2.91]}, "guest_off_its_site_Å": 2.48, "largest_move_of_a_host_atom_Å": 2.3, "the_cell's_moment_μB": 1, "moment_on_the_guest_μB": 0.52, "highest_filled_orbital": {"eV": 0.94, "percent_on_the_guest": 41}, "lowest_empty_orbital": {"eV": 6.49, "percent_on_the_guest": 46}}, "+2": {"is_settled": false, "nearest_atoms_Å": {"O": [1.38, 2.82, 2.83], "Y": [2.3, 2.32, 2.65, 2.65], "F": [2.75, 2.76, 2.86]}, "guest_off_its_site_Å": 0.49, "largest_move_of_a_host_atom_Å": 0.91, "the_cell's_moment_μB": 1, "moment_on_the_guest_μB": 0.62, "highest_filled_orbital": {"eV": 1.19, "percent_on_the_guest": 55}, "lowest_empty_orbital": {"eV": 6.45, "percent_on_the_guest": 55}}, "0": {"is_settled": false, "nearest_atoms_Å": {"Y": [2.3, 2.32, 2.32, 2.34], "F": [2.67, 2.75, 2.75], "O": [2.75, 2.84, 2.85]}, "guest_off_its_site_Å": 0.06, "largest_move_of_a_host_atom_Å": 0.08, "the_cell's_moment_μB": 1, "moment_on_the_guest_μB": 0.76, "highest_filled_orbital": {"eV": 1.1, "percent_on_the_guest": 68}, "lowest_empty_orbital": {"eV": 5.75, "percent_on_the_guest": 64}}, "-1": {"is_settled": false, "no_atom_moved_in_this_functional": true, "nearest_atoms_Å": {"Y": [2.2, 2.21, 2.21, 2.21], "F": [2.79, 2.81, 2.81], "O": [2.82, 2.84, 2.84]}, "guest_off_its_site_Å": 0.0, "largest_move_of_a_host_atom_Å": 0.1, "the_cell's_moment_μB": 0, "highest_filled_orbital": {"eV": 1.73, "percent_on_the_guest": 70}, "lowest_empty_orbital": {"eV": 8.63, "percent_on_the_guest": 2}}}}}, "structure": {"host": {"relaxed_in": "r²SCAN", "relaxed_by": "our DFT code", "cell": {"a": 3.796, "c": 18.899}, "sites": [["Y", "6c", 0, 0, 0.2415], ["O", "6c", 0, 0, 0.1213], ["F", "6c", 0, 0, 0.3695]], "starting_structure": "a measured one from the Crystallography Open Database"}, "defect_in_r²SCAN": {"supercell_vectors_Å": [[7.592, -6.575, 0.0], [-7.592, -2.192, 6.3], [-1.898, -7.671, -6.3]], "the_16_nearest_atoms_from_the_guest_by_charge_Å": {"+5, not settled": [["O", 1.22, -0.31, 0.05], ["O", -0.61, -0.05, 1.12], ["Y", -1.43, 0.42, -1.73], ["O", -1.13, 2.3, -0.65], ["F", 0.85, 1.16, -2.26], ["Y", 1.17, -1.12, 2.22], ["F", -0.67, -1.71, -2.06], ["O", -2.82, -0.8, -0.55], ["F", 0.9, 1.23, 2.68], ["Y", -0.96, 2.51, 1.72], ["Y", 2.95, 0.35, -1.43], ["O", 1.03, -2.97, 1.08], ["Y", -2.91, -0.94, 1.67], ["F", -0.87, -1.93, 2.79], ["Y", 0.98, -3.24, -1.21], ["F", 3.1, 0.31, 1.78]], "+4, not settled": [["O", -0.21, -0.87, 1.01], ["O", 1.06, -0.41, -0.76], ["Y", -0.24, 2.17, 1.03], ["Y", -0.48, -0.11, -2.37], ["F", 1.67, 0.86, 1.88], ["Y", 1.97, -1.44, 1.1], ["O", -2.15, -1.19, -1.44], ["Y", -2.4, -1.34, 0.86], ["F", -2.11, 0.88, 1.75], ["F", -0.3, 2.22, -1.82], ["O", 1.6, 3.02, 0.2], ["F", 1.63, 0.82, -3.04], ["O", 3.62, -0.3, 0.22], ["F", -0.02, -2.22, -2.91], ["O", -2.07, 3.08, 0.21], ["O", 1.7, -3.4, 0.15]], "+2, not settled": [["O", -0.93, 0.58, 0.88], ["Y", -1.73, 1.02, -1.14], ["Y", 0.56, -0.32, 2.24], ["Y", 0.31, -2.46, -0.84], ["Y", 2.29, 0.97, -0.83], ["F", 0.34, 1.95, -1.92], ["F", -1.54, -1.25, -1.93], ["O", 2.26, 0.87, 1.44], ["O", 0.4, -2.41, 1.45], ["F", 2.02, -1.15, -1.7], ["O", -3.44, -0.12, -0.26], ["O", -1.61, 3.1, -0.29], ["F", -1.55, -1.14, 2.99], ["F", 0.22, 1.94, 2.99], ["O", -1.56, -3.46, -0.29], ["O", 2.23, 3.1, -0.27]], "0, not settled": [["Y", 0.0, -2.2, -0.61], ["Y", -1.94, 1.13, -0.52], ["Y", 1.94, 1.13, -0.53], ["Y", 0.0, 0.09, 2.33], ["O", 0.0, -2.09, 1.69], ["F", 0.0, 2.19, -1.58], ["F", -1.95, -1.08, -1.64], ["F", 1.95, -1.08, -1.64], ["O", 1.92, 1.15, 1.75], ["O", -1.93, 1.15, 1.76], ["F", 0.0, -2.16, -2.97], ["F", -1.9, 1.14, -2.96], ["F", 1.91, 1.14, -2.96], ["O", 1.9, -3.27, 0.0], ["O", -1.9, -3.26, 0.01], ["O", -3.81, 0.03, 0.02]], "-1, not settled": [["Y", -1.86, 1.07, -0.54], ["Y", 1.85, 1.07, -0.54], ["Y", 0.0, -2.14, -0.55], ["Y", 0.0, 0.0, 2.21], ["F", 0.01, 2.25, -1.65], ["F", -1.97, -1.13, -1.66], ["F", 1.97, -1.13, -1.66], ["O", 0.0, -2.23, 1.74], ["O", 1.94, 1.12, 1.75], ["O", -1.94, 1.12, 1.75], ["F", 0.0, -2.18, -2.98], ["F", 1.9, 1.09, -2.98], ["F", -1.89, 1.1, -2.98], ["O", -1.89, 3.3, 0.01], ["O", 1.91, -3.29, 0.0], ["O", -1.91, -3.29, 0.0]]}}}, "notes": {"on all the methods": ["Charges from +5 to −1 were calculated, in a supercell of 66 atoms whose images lie 10.0 Å apart. There, at one mean-value k-point, away from Γ, VASP relaxed 120 defect structures with PBEsol, and then, with r²SCAN, the best at each charge that the defect held. A relaxation stops, often at its first step in the second functional, once it is predicted to gain under 4 meV more in the first or 8 meV in the second (16 after its first step), and that gain is counted. One that runs out of steps may have up to 50 meV left. The size correction (after Kumagai and Oba) uses a static permittivity of 11.8 to 12.6 by axis. Of the structures in PBEsol, 68 began from random distortions, at charges of +5, +4, +3, +2, +1, 0 and −1, and 17 of these came to no usable end. Where PBEsol left other forms near the best there, the lowest few were relaxed in r²SCAN too. Last, eleven in PBEsol began from the best structure of a nearby charge. That stage, with its finds carried to nearby charges, lowered the first supercell's own state by 0.29 eV at +5 and 0.37 eV at +4. Since the first supercell's size can decide between close structures, four more of them, at charges of +5, +4 and +2, were relaxed in r²SCAN in a larger one too. So was one that came of relaxing a winner's structure at a nearby charge in the first supercell, at a charge of +4. For the charge +5 such a structure lies 0.29 eV (4% of HSE06's gap) below the earlier choice there, and 0.29 eV above it in the first supercell. It takes that one's place in both cells. A structure that was replaced didn't go on to the hybrids, in which it could be the lower.", "No charge more positive than +5 was calculated, though it may reach one, so a level may be missing, and the formation energy too high.", "At a charge of +4 it has moved so far that it is really an interstitial beside a vacancy.", "Only the nearest neighbours are listed, so longer bonds may be left out.", "Every value leaves out spin–orbit coupling, which in r²SCAN hardly changes the host's gap.", "The host was relaxed with its symmetry kept. On a coarser k-mesh that both codes took, VASP's gap with the supercell's PAW files differs from our DFT code's in HSE06 by −0.002 eV (+0.0%), and in DD-RSH-CAM by +0.013 eV (+0.2%).", "DD-RSH-CAM's share of exact exchange comes from the electronic permittivity in r²SCAN, and wasn't made self-consistent. Fitted to the screening in the random-phase approximation on r²SCAN's bands, its inverse range is 1.47 Å⁻¹.", "The search can still miss a lower structure. In 91 settled defects of a random sample, twelve further random starting structures at each charge that they held lowered the least energy at some Fermi level by over 0.1 eV in 11, in r²SCAN's first supercell. The median of those falls was 0.4 eV (17% of the gap), and the largest 1.9 eV. Counting unstable charges too, 27 of 424 states fell by over 0.1 eV. This record's values include no such further random structures.", "At a charge of +5 and +4, the stage with random starts replaced the search's earlier state, for a gain of under 0.5 eV. That earlier state may not have gone on to any larger supercell or hybrid, where it could be the lower. ", "To scale any error here, 0.1 eV is 1.5% of this crystal's gap in HSE06. The tests and other runs of ours that the methods' notes cite mostly used earlier builds of the programs."], "on r²SCAN": ["Aligned by the mean electrostatic potential, HSE06's valence-band top lies 0.74 eV below r²SCAN's, and its conduction-band bottom 0.39 eV above r²SCAN's, whose gap is 5.50 eV with the supercell's settings. Unless it is said below, a deep level stays put while those edges move, so its depth changes by that edge's shift.", "With r²SCAN, VASP also relaxed the states that are stable or nearly so in a larger supercell, of 132 atoms whose images lie 12.8 Å apart, and corrected them likewise. That changed their energies by +0.01 eV at +5, −0.10 eV at +4, −0.09 eV at +3, −0.05 eV at +2, +0.01 eV at +1, 0.00 eV at 0 and 0.00 eV at −1. The results include those changes, while the structures and the relaxation that follows a capture are the first cell's. Any other charge takes the change of the nearest one that was repeated, or of that one's earlier structure where the larger cell chose another. Counting from the valence-band top, and with the structures that the larger cell chose, the first cell alone gave (+5/+4) at 0.28 eV; (+4/+2) at 1.48 eV; (+2/0) at 2.12 eV; (0/−1) at 2.51 eV. Not all of that is settled. A still larger cell might move (+5/+4) by up to as much again, either way.", "The level (+4/+2) takes more than one electron at once, but there the charge +3 lies 0.04 eV higher, so near that a negative U isn't shown.", "At a charge of −1, it has 4 Y at 2.21 Å and 3 F at 2.80 Å, where O had 4 Y at 2.26 Å and 3 F at 2.72 Å. At a charge of 0, with one unpaired electron and 70% of the atoms' spin on one N, it has 4 Y at 2.28 to 2.33 Å, 1 O at 2.69 Å and 3 F at 2.71 to 2.77 Å, where O had 4 Y at 2.26 Å, 3 F at 2.72 Å and 1 O at 2.78 Å. At a charge of +2, with one unpaired electron and 82% of the atoms' spin on one N and one O, it has 1 O at 1.40 Å, 2 Y at 2.32 Å and 3 F at 2.76 to 2.88 Å, where O had 4 Y at 2.26 Å and 3 F at 2.72 Å (of which 2 Y are now 2.62 Å away), and lies 0.5 Å off the site, and one O atom has moved 0.9 Å towards the defect's site. At a charge of +4, with one unpaired electron and 51% of the atoms' spin on one N, it has 2 O at 1.36 Å, 2 Y at 2.41 Å and 1 F at 2.89 Å, where O had 4 Y at 2.26 Å and 3 F at 2.72 Å (of which 2 Y are now 4.13 to 4.45 Å away and 2 F are now 3.54 to 3.97 Å away), and lies 2.5 Å off the site, and one F atom has moved 2.3 Å towards the defect's site. At a charge of +5, it has 2 O at 1.27 Å, 1 Y at 2.28 Å and 2 F at 2.67 to 2.76 Å, where O had 4 Y at 2.26 Å and 3 F at 2.72 Å (of which 3 Y are now 2.74 to 3.59 Å away and 1 F is now 3.82 Å away), and lies 1.4 Å off the site, and one F atom has moved 2.1 Å towards the defect's site.", "At a charge of 0 the defect can capture an electron from the conduction-band bottom, which frees 4.14 eV. Of that relaxation, 0.45 eV is the correction for the cell's size, mostly for the ions' polarisation beyond it. The motion and its forces are only those within the cell. By the forces that set off that motion, the phonons' mean energy is 49 meV, and so the Huang–Rhys factor is 25. That makes the band 0.58 eV wide at half its height in the cold, and 0.67 eV at 300 K. The two states' parabolas cross 1.7 eV up, which is the classical barrier to capture without light. Any error in HSE06's gap passes into these energies. Stiff modes rule the phonons' mean energy, so the Huang–Rhys factor is a lower bound. The electron is taken from its band's edge, though by this method it first traps itself in this crystal, by perhaps 0.66 eV, which would lower the zero-phonon line by as much. In our tests of an earlier version of this method in GaN, emission peaks were 0.15 to 0.9 eV too low, or 4 to 26% of its gap.", "That near the valence-band top, and at so high a charge, (+5/+4) may not lie in the gap at all, given the error of the correction for the cell's size. At a charge of +5 the correction for the cell's size is 3.9 eV. It takes the charge as a point, and hasn't been tested here at so high a charge, so what rests on that state is less sure than usual.", "The closed shell at a charge of +1 came out unstable beside a stable open one, from whose structure it may not have been started. So a lower form or spin of it may have been missed, and its energy and levels aren't settled.", "These numbers aren't settled, and are only for information. The charges that came out stable are +5, +4, +2, 0 and −1. With the Fermi level at the valence-band top, the formation energy came out at 0.43 eV at a charge of +1. Counted from the valence-band top, the runs put the level (+2/0) at 2.15 eV.", "F₂, N₂ and O₂ are taken as no richer than at 1000 K and 1 bar, and all else is at 0 K.", "The size correction reaches 3.9 eV in the first supercell, so the energy at a charge of +5 and +4 is less sure. The level (+5/+4) lies inside r²SCAN's own valence band, and would leave the gap if it moved with that edge to HSE06's. By this method, the last hole at a charge of +5 is bound hardly more deeply, if at all, than one that traps itself in the perfect crystal, which gains 0.97 eV with its self-interaction avoided. So it may belong or pass to the host, and that charge may not be stable. Its structure at a charge of +1 isn't described here, and may differ by bonds that are broken or made. HSE06 often makes so wide a gap too narrow, by a few tenths of an eV or, in the widest, by over 2 eV, so levels may lie further from one edge or both than is given, and one just inside the true gap may be missed. The edges' error also passes into the formation energies of charged states, and of those with a shallow or localised carrier.", "The chemical potentials rest on energies at 0 K in r²SCAN, by our DFT code, of the elements, the host and any competing phases, each relaxed within its symmetry and searched for lower magnetic states in small cells. Those phases were picked from lists of known and predicted crystals by earlier calculations and learned potentials' estimates, so one may have been missed. Unmeasured cells that seem to be only the host with a little of the guest weren't counted.", "The potentials depend on a compound of which our lists have no measured structure. If it isn't really so stable, the defect would usually cost less."], "on HSE06": ["Our DFT code then relaxed the perfect cell and eight of the defect's structures in HSE06, on the same lattice. The perfect cell's atoms moved by up to 0.01 Å, which gained 0.02 eV, and the defect's structures were given the same moves beforehand. The valence-band top and the gap of 6.64 eV are HSE06's by our DFT code for the crystal's own cell, whose atoms were relaxed likewise, but on a k-mesh and with its symmetry kept. That hardly changed the gap.", "The study in r²SCAN has these doubts. The closed shell at a charge of +1 came out unstable beside a stable open one, from whose structure it may not have been started. So a lower form or spin of it may have been missed, and its energy and levels aren't settled. The hybrid started only from its structures, so a level beside a charge of +1 isn't settled here either.", "At each structure's end our DFT code searched for a lower electronic state, with the net spin free. The atoms were held in that search, so it can miss a state that is lower only once they have moved. For the states that count it found none more than 0.03 eV lower.", "With r²SCAN, VASP also relaxed the states that are stable or nearly so in a larger supercell, of 132 atoms whose images lie 12.8 Å apart, and corrected them likewise. That changed their energies by +0.01 eV at +5, −0.10 eV at +4, −0.09 eV at +3, −0.05 eV at +2, +0.01 eV at +1, 0.00 eV at 0 and 0.00 eV at −1. HSE06 wasn't run in that cell, and its energies at those charges are given the same changes. A still larger cell might move a level by up to as much again, either way. Any other charge takes the change of the nearest one that was repeated, or of that one's earlier structure where the larger cell chose another.", "As the Fermi level rises through the gap, the defect's charge seems to go from +5 to +4, then +2, then 0, then −1. (+5/+4) lies 0.27 eV above the valence-band top and 6.37 eV below the conduction-band bottom. (+4/+2) lies 1.77 eV above the valence-band top and 4.87 eV below the conduction-band bottom. It takes more than one electron at once (negative U), and there the charge +3 lies 0.20 eV higher. (+2/0) isn't settled, and came out 2.39 eV above the valence-band top and 4.25 eV below the conduction-band bottom. It takes more than one electron at once (negative U), and there the charge +1 lies 0.20 eV higher. (0/−1) lies 2.50 eV above the valence-band top and 4.14 eV below the conduction-band bottom.", "Counting from the valence-band top, the study from r²SCAN's energies, in the same gap, has (+5/+4) at 0.17 eV; (+4/+2) at 1.50 eV; (+2/0) at 2.15 eV; (0/−1) at 2.50 eV. Not all of that study's levels are settled.", "At a charge of −1, it has 4 Y at 2.21 Å and 3 F at 2.80 Å, where O had 4 Y at 2.26 Å and 3 F at 2.72 Å. At a charge of 0, with one unpaired electron and 73% of the atoms' spin on one N, it has 4 Y at 2.30 to 2.33 Å, 3 F at 2.68 to 2.76 Å and 1 O at 2.71 Å, where O had 4 Y at 2.26 Å, 3 F at 2.72 Å and 1 O at 2.78 Å. At a charge of +2, with one unpaired electron and 85% of the atoms' spin on one N and one O, it has 1 O at 1.39 Å, 2 Y at 2.31 Å and 3 F at 2.76 to 2.88 Å, where O had 4 Y at 2.26 Å and 3 F at 2.72 Å (of which 2 Y are now 2.64 Å away), and lies 0.5 Å off the site, and one O atom has moved 0.9 Å towards the defect's site. At a charge of +5, it has 2 O at 1.24 Å, 1 Y at 2.29 Å and 2 F at 2.68 to 2.74 Å, where O had 4 Y at 2.26 Å and 3 F at 2.72 Å (of which 3 Y are now 2.74 to 3.57 Å away and 1 F is now 3.78 Å away), and lies 1.4 Å off the site, and one F atom has moved 2.1 Å towards the defect's site.", "The defect's own relaxation in HSE06 gained 0.10 eV at +5, 0.05 eV at +4, 0.04 eV at +3, 0.02 eV at +2, 0.01 eV at +1, 0.01 eV at 0 and 0.00 eV at −1.", "At a charge of 0 the defect can capture an electron from the conduction-band bottom, which frees 4.14 eV. The atoms then move, by 2.4 amu^½ Å in mass-weighted distance, and give 1.40 eV to phonons, so the emission peaks at 2.74 eV. Of that relaxation, 0.47 eV is the correction for the cell's size, mostly for the ions' polarisation beyond it. The motion and its forces are only those within the cell. By the forces that set off that motion, the phonons' mean energy is 49 meV, and so the Huang–Rhys factor is 29. That makes the band 0.62 eV wide at half its height in the cold, and 0.72 eV at 300 K. The two states' parabolas cross 1.3 eV up, which is the classical barrier to capture without light. Any error in HSE06's gap passes into these energies. Stiff modes rule the phonons' mean energy, so the Huang–Rhys factor is a lower bound. This hybrid's light, as it's calculated here, wasn't checked against measurement.", "That near the valence-band top, and at so high a charge, (+5/+4) may not lie in the gap at all, given the error of the correction for the cell's size. At a charge of +5 the correction for the cell's size is 3.8 eV. It takes the charge as a point, and hasn't been tested here at so high a charge, so what rests on that state is less sure than usual.", "In the study in r²SCAN, the last hole at a charge of +5 is bound hardly more deeply, if at all, than one that traps itself in the perfect crystal, which gains 0.97 eV with its self-interaction avoided. So it may belong or pass to the host, and that charge may not be stable. HSE06 often makes so wide a gap too narrow, by a few tenths of an eV or, in the widest, by over 2 eV, so levels may lie further from one edge or both than is given, and one just inside the true gap may be missed."], "on DD-RSH-CAM": ["Our DFT code then relaxed the perfect cell and eight of the defect's structures in DD-RSH-CAM, on the same lattice. The perfect cell's atoms moved by up to 0.01 Å, which gained 0.02 eV, and the defect's structures were given the same moves beforehand. The valence-band top and the gap of 8.52 eV are DD-RSH-CAM's by our DFT code for the crystal's own cell, whose atoms were relaxed likewise, but on a k-mesh and with its symmetry kept. That hardly changed the gap. DD-RSH-CAM's share of exact exchange falls from 100% at short range to 31% at long range, which is the inverse of the crystal's electronic permittivity, and is half way between at 0.3 Å.", "The study in r²SCAN has these doubts. The closed shell at a charge of +1 came out unstable beside a stable open one, from whose structure it may not have been started. So a lower form or spin of it may have been missed, and its energy and levels aren't settled. The hybrid started only from its structures, so a level beside a charge of +1 isn't settled here either.", "At each structure's end our DFT code searched for a lower electronic state, with the net spin free. The atoms were held in that search, so it can miss a state that is lower only once they have moved. For the states that count it found none more than 0.03 eV lower.", "With r²SCAN, VASP also relaxed the states that are stable or nearly so in a larger supercell, of 132 atoms whose images lie 12.8 Å apart, and corrected them likewise. That changed their energies by +0.01 eV at +5, −0.10 eV at +4, −0.09 eV at +3, −0.05 eV at +2, +0.01 eV at +1, 0.00 eV at 0 and 0.00 eV at −1. DD-RSH-CAM wasn't run in that cell, and its energies at those charges are given the same changes. A still larger cell might move a level by up to as much again, either way. Any other charge takes the change of the nearest one that was repeated, or of that one's earlier structure where the larger cell chose another.", "It takes more than one electron at once (negative U), and there the charge +3 lies 0.16 eV higher. (+2/0) isn't settled, and came out 3.65 eV above the valence-band top and 4.88 eV below the conduction-band bottom. It takes more than one electron at once (negative U), and there the charge +1 lies 0.33 eV higher. (0/−1) lies 3.90 eV above the valence-band top and 4.63 eV below the conduction-band bottom.", "Counting from the valence-band top, the study from r²SCAN's energies, in HSE06's gap of 6.6 eV, has (+5/+4) at 0.17 eV; (+4/+2) at 1.50 eV; (+2/0) at 2.15 eV; (0/−1) at 2.50 eV. That puts (+5/+4) 6.47 eV, (+4/+2) 5.14 eV, (+2/0) 4.49 eV and (0/−1) 4.14 eV below HSE06's conduction-band bottom. Not all of that study's levels are settled.", "At a charge of −1, it has 4 Y at 2.21 Å and 3 F at 2.81 Å, where O had 4 Y at 2.26 Å and 3 F at 2.72 Å. At a charge of 0, with one unpaired electron and 76% of the atoms' spin on one N, it has 4 Y at 2.30 to 2.34 Å, 3 F at 2.67 to 2.75 Å and 1 O at 2.75 Å, where O had 4 Y at 2.26 Å, 3 F at 2.72 Å and 1 O at 2.77 Å. At a charge of +2, with one unpaired electron and 87% of the atoms' spin on one N and one O, it has 1 O at 1.38 Å, 2 Y at 2.31 Å and 3 F at 2.75 to 2.86 Å, where O had 4 Y at 2.26 Å and 3 F at 2.72 Å (of which 2 Y are now 2.65 Å away), and lies 0.5 Å off the site, and one O atom has moved 0.9 Å towards the defect's site. At a charge of +5, it has 2 O at 1.22 Å, 1 Y at 2.30 Å and 2 F at 2.69 to 2.74 Å, where O had 4 Y at 2.26 Å and 3 F at 2.72 Å (of which 3 Y are now 2.72 to 3.58 Å away and 1 F is now 3.76 Å away), and lies 1.4 Å off the site, and one F atom has moved 2.1 Å towards the defect's site.", "The defect's own relaxation in DD-RSH-CAM gained 0.23 eV at +5, 0.13 eV at +4, 0.10 eV at +3, 0.05 eV at +2, 0.03 eV at +1, 0.02 eV at 0 and 0.00 eV at −1.", "At a charge of 0 the defect can capture an electron from the conduction-band bottom, which frees 4.63 eV. The atoms then move, by 2.4 amu^½ Å in mass-weighted distance, and give 1.38 eV to phonons, so the emission peaks at 3.25 eV. Of that relaxation, 0.47 eV is the correction for the cell's size, mostly for the ions' polarisation beyond it. The motion and its forces are only those within the cell. By the forces that set off that motion, the phonons' mean energy is 50 meV, and so the Huang–Rhys factor is 28. That makes the band 0.62 eV wide at half its height in the cold, and 0.71 eV at 300 K. The two states' parabolas cross 1.9 eV up, which is the classical barrier to capture without light. Any error in DD-RSH-CAM's gap passes into these energies. Stiff modes rule the phonons' mean energy, so the Huang–Rhys factor is a lower bound. This hybrid's light, as it's calculated here, wasn't checked against measurement.", "At a charge of +5 the correction for the cell's size is 3.9 eV. It takes the charge as a point, and hasn't been tested here at so high a charge, so what rests on that state is less sure than usual.", "In the study in r²SCAN, the last hole at a charge of +5 is bound hardly more deeply, if at all, than one that traps itself in the perfect crystal, which gains 0.97 eV with its self-interaction avoided. So it may belong or pass to the host, and that charge may not be stable. In our tests on oxides of Zn, Cd or main-group metals, DD-RSH-CAM's gap was usually wider than the measured one, in nine of them by 0.7 eV on average. So this gap may be too wide, and levels may lie nearer one edge or both than is given."]}, "run_times": ["HSE06 single point, with a search for lower states, in our DFT code, 2 runs (66 atoms): 116 to 251 s each on 8 vCPUs (AMD EPYC, Intel Xeon).", "HSE06 relaxation, with a search for lower states, in our DFT code, 9 runs (66 atoms): 174 to 996 s each on 8 vCPUs (AMD EPYC, Intel Xeon).", "HSE06 band edges of the host in our DFT code (6 atoms): 12 s on 16 vCPUs (AMD EPYC).", "HSE06 relaxation of the host's own cell in our DFT code (6 atoms): 43 s on 8 vCPUs (AMD EPYC).", "HSE06 band edges of the host in our DFT code (6 atoms): 22 s on 8 vCPUs (AMD EPYC).", "DD-RSH-CAM single point, with a search for lower states, in our DFT code, 2 runs (66 atoms): 251 to 415 s each on 8 vCPUs (AMD EPYC).", "DD-RSH-CAM relaxation, with a search for lower states, in our DFT code, 9 runs (66 atoms): 368 to 2,785 s each on 8 vCPUs (AMD EPYC, Intel Xeon).", "DD-RSH-CAM band edges of the host in our DFT code (6 atoms): 27 s on 16 vCPUs (AMD EPYC).", "DD-RSH-CAM relaxation of the host's own cell in our DFT code (6 atoms): 59 s on 8 vCPUs (AMD EPYC).", "DD-RSH-CAM band edges of the host in our DFT code (6 atoms): 104 s on 8 vCPUs (Intel Xeon).", "HSE06 single point of a reference in our DFT code, 2 runs (2 atoms): 6 to 10 s each on 8 vCPUs (AMD EPYC).", "r²SCAN single point, with a search for lower states, in our DFT code, 6 runs (66 atoms): 31 to 90 s each on 8 vCPUs (AMD EPYC).", "r²SCAN single point of a reference in our DFT code, 2 runs (2 atoms): 4 to 12 s each on 8 vCPUs (AMD EPYC).", "G₀W₀ of the host in our DFT code (6 atoms): 42 s on 16 vCPUs (AMD EPYC).", "G₀W₀ of a doped supercell in our DFT code, 3 runs (66 atoms): 69 to 167 s each on 16 vCPUs (AMD EPYC, Intel Xeon)."]}